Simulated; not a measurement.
{"formula": "CdIn2O4", "space_group": "Fd-3m", "property": "the band gap in LAK, TASK, mTASK or HLE17, semilocal stand-ins for a hybrid", "method": {"name": "a meta-GGA made for gaps, starting from the crystal as relaxed in r²SCAN", "program": "VASP 6.6.1", "settings": {"functional": "LAK"}, "run_in": "LAK", "in_general": "Each meta-GGA is self-consistent on the ground state's structure and magnetic order, without spin–orbit coupling. Against measured gaps, our mean signed errors for s–p semiconductors and for insulators over 4.5 eV were: TASK +0.1 and −0.5 eV, mTASK +0.4 and +0.5, LAK −0.2 and −2.4, HLE17 −0.3 and −1.7, and r²SCAN −0.6 and −2.5. All were low for oxides with empty d shells, and TASK averaged −0.7 in oxides and fluorides. VASP gives the levels, and our own scripts find the band edges. Any check in GPAW calls Libxc through a wrapper of our own for LAK and HLE17, and makes some of its PAW files afresh.", "caveats": ["It is calculated as a normal spinel, with all the Cd on the tetrahedral sites. Real samples can be partly inverted."]}, "values": {"band_gap_in_LAK_in_eV": 1.78, "excess_of_the_least_direct_gap_over_the_band_gap_in_LAK_in_eV": 0.07}, "structure": {"origin_choice": 2, "cell": {"a": 9.201}, "sites": [["Cd", "8a", 0.125, 0.125, 0.125], ["In", "16d", 0.5, 0.5, 0.5], ["O", "32e", 0.2631, 0.2631, 0.2631]], "relaxed_in": "r²SCAN", "starting_structure": "a measured one from the Crystallography Open Database"}, "notes_on_the_results": {"notes": ["Band gap in LAK, by VASP, on the structure that r²SCAN gave: 1.78 eV, indirect, from L to Γ. The least direct gap is 1.85 eV, at Γ.", "Band gap in r²SCAN itself, by our DFT code in the ground state: 1.57 eV, indirect, from L to Γ."]}, "run_times": {"this_calculation": ["VASP, LAK ground state and band-edge search (14 atoms, 4×4×4 k-mesh): 3.7 min on 16 vCPUs (Intel Xeon)."]}}